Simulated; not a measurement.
{"formula": "La2TiPd3Ge4", "space_group": "P-4m2", "property": "optical response and colour of a metal", "method": {"name": "r²SCAN", "program": "dft", "known_error": "In our tests on 21 metals, its reflectance near 633 nm missed the measured one by 4 percentage points in the median, but by 19 to 28 in copper, TiN and AuAl₂, and in an earlier test by 38 in VN."}, "notes": ["The spectrum is that of independent particles, without local fields or spin–orbit coupling. The free electrons' damping isn't calculated, but taken as 0.1 eV. The transitions between bands are smeared by 0.1 eV, and their lifetimes, which would smooth peaks and dips, are left out.", "A reflectance is a flat surface's at normal incidence, and the colour is that of its mirror reflection in daylight. They and ε are means over polarisations. The film is free-standing and has that mean ε, and the sunlight is AM1.5G. The sphere is far smaller than the wavelength, and a value for a range is a mean over photon energy.", "r²SCAN misplaces the f levels of La, so the transitions from or to them are unreliable.", "The lowest plasmon is taken as the first energy at which ε₁ rises through zero with an ε₂ under 2, or under 5 if that zero is sharp. The strongest peak of energy loss can lie far higher. Over 8 eV ε₁ often grazes zero, so the plasmon can be many eV wide, and another zero could have counted. Its energy hasn't been tested against measurement."], "structure": {"cell": {"a": 4.291, "c": 10.752}, "sites": [["La", "2g", 0, 0.5, 0.2602], ["Ti", "1a", 0, 0, 0], ["Pd", "1b", 0.5, 0.5, 0], ["Pd", "2g", 0, 0.5, 0.6245], ["Ge", "1c", 0.5, 0.5, 0.5], ["Ge", "1d", 0, 0, 0.5], ["Ge", "2g", 0, 0.5, 0.8621]], "relaxed_in": "r²SCAN", "starting_structure": "a calculated one from the Alexandria database"}, "values": {"unscreened_plasma_energy_of_free_electrons_eV": 3.24, "least_unscreened_plasma_energy_over_polarisations_eV": 0.91, "polarisation_of_plasmon_and_onset": "across c", "lowest_plasmon_eV": 13.98, "interband_onset_eV": null, "reflectance_percent": {"450 nm": 47, "550 nm": 51, "633 nm": 53, "650 nm": 54}, "permittivity_at_633_nm": {"ε1": -0.8, "ε2": 18}, "interband_ε2": {"0.5 eV": 37, "0.75 eV": 31, "1 eV": 27, "1.25 eV": 27, "1.5 eV": 26, "2 eV": 18, "3 eV": 10, "5 eV": 8.8}, "plasmonic_quality_−ε1/ε2_at_633_nm": 0.04, "colour_CIELAB": {"L*": 77, "a*": 1, "b*": 5, "C*": 5}, "sunlight_absorbed_by_an_opaque_piece_percent": 45, "daylight_through_a_10_nm_film_percent": 29, "width_of_hyperbolic_range_eV": 0.0, "absorption_of_a_small_sphere_in_water_um2_per_um3": {"400 to 700 nm": 18, "700 to 1350 nm": 5.2}, "mean_interband_ε2_from_800_to_2500_nm": 28}, "ground_state": {"method": "r²SCAN", "program": "dft", "energy_above_hull_meV_per_atom": 35, "magnetic_order": "none"}, "notes_on_the_results": {"notes": ["The free electrons' plasma energy is 3.24 eV (3.9 across c and 0.9 along c). The plasmon is given for light polarised across c, where the crystal conducts best. That polarisation's ε₁ first rises through zero at 1.26 eV, but with an ε₂ of 23 that is too damped to count as a plasmon. The lowest zero that is sharp, or has little loss, is the plasmon at 13.98 eV.", "For light polarised across c, the ε₂ of the transitions between bands is already over 1 at 0.3 eV, the lowest energy that is looked at, so no onset is given. A clear window, in which it stays under 1 just above the plasmon, is looked for only where the plasmon lies under 5 eV.", "At 633 nm, by axis, ε is −2.7 + 18i across c and 2.9 + 19i along c. Depending on the polarisation, it reflects 55% across c and 50% along c, a contrast of 5 points.", "The absorption of a small sphere of it in water has no strong, clear peak between 0.5 and 5 eV, but rises to 51 μm² per μm³ by 5 eV. The sphere's plasmon needs ε₁ near −3.5 and a small ε₂.", "From 1.80 eV to 3.00 eV, ε₁ is negative for one polarisation and positive for another, and that is the widest of several such stretches. But to count as hyperbolic it has to be larger in size than ε₂ in both, and no such range is 0.05 eV wide. Within that stretch it comes nearest at 2.76 eV, where ε is −1.8 + 11i across c and 2.4 + 14i along c."]}, "run_times": {"this_property": ["r²SCAN single point with independent-particle optics (10 atoms, 294 k-points, 147-point k-mesh for the optics, 175 bands, k·p interpolation between the k-points): 1.8 min on 4 vCPUs (AMD EPYC)."]}}